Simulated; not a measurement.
{"formula": "AgIrAsO6", "space_group": "P-31c", "property": "electric field gradients and quadrupole couplings", "method": {"name": "r²SCAN", "program": "dft", "known_error": "These runs use the DFT code's usual PAW data, as the ground state did."}, "notes": ["The gradients are for atoms at rest. Vzz is the tensor's principal value of largest size. A coupling is the size of eQVzz/h, for the isotope's tabulated quadrupole moment Q (Stone, IAEA, INDC(NDS)-0833, 2021).", "Spin–orbit coupling is left out, which can move the gradients at and beside Ir. In our tests it moved some heavy elements' by next to nothing, and Bi's in Bi₂Se₃ by over half.", "The gradient at Ir depends on how its open d shell is filled, which spin–orbit coupling, left out here, can change. In our tests on four salts of Fe with nearly degenerate d orbitals, the splittings were mostly 1.6 to 3 times too large.", "The remaining notes are on the crystal's structure and ground state.", "Without a U, r²SCAN can turn an insulating oxide or halide with moments into a metal.", "The magnetic orders were compared without spin–orbit coupling, which is strong on Ir, and can change which is lowest.", "r²SCAN can give a metal moments that are too large, or that the real one lacks, and can choose the wrong order."], "caution": "Some of these results are doubtful; see the notes after them.", "structure": {"cell": {"a": 5.037, "c": 9.64}, "sites": [["Ag", "2b", 0, 0, 0], ["Ir", "2c", "1/3", "2/3", 0.25], ["As", "2d", "2/3", "1/3", 0.25], ["O", "12i", 0.0126, 0.3812, 0.6422]], "relaxed_in": "r²SCAN", "starting_structure": "a calculated one from the Alexandria database"}, "values": {"sites": {"Ag": {"Vzz_1e21_V_per_m2": 2.0, "asymmetry": 0.63}, "Ir": {"Vzz_1e21_V_per_m2": 5.54, "asymmetry": 0.59, "Vzz_axis": "at right angles to c", "isotope": "191Ir", "quadrupole_coupling_size_MHz": 109, "highest_NQR_line_MHz": 57.7}, "As": {"Vzz_1e21_V_per_m2": 2.56, "asymmetry": 0.06, "isotope": "75As", "quadrupole_coupling_size_MHz": 19.3, "highest_NQR_line_MHz": 9.64}, "O": {"Vzz_1e21_V_per_m2": -9.63, "asymmetry": 0.46, "isotope": "17O", "quadrupole_coupling_size_MHz": 5.96, "highest_NQR_line_MHz": 1.72}}}, "ground_state": {"method": "r²SCAN", "program": "dft", "energy_above_hull_meV_per_atom": 47, "magnetic_order": "antiferromagnetic"}, "notes_on_the_results": {"notes": ["At Ir, a coarser mesh of k-points changes the gradient by 6%.", "By Löwdin's projections in the DFT code, Ir's d orbitals hold 6.69 electrons, and dxy + dx²−y² − (dxz + dyz)/2 − dz² is +0.12, with z along the axis of Vzz. These counts move charge from anions to cations, so they compare only between sites with like neighbours, and to about 0.03 electron. A positive imbalance makes Vzz more positive, but uneven p orbitals, which aren't counted, often outweigh it.", "The gradient at Ir is less sure than the known error says.", "At Ag, As and O, a coarser mesh of k-points may change the gradient by up to a quarter, or by 0.04 × 10²¹ V/m² where it is small.", "The gradients are those of the magnetic state, whose order, uneven filling of the orbitals or slight distortion can give a site a gradient or an asymmetry that the structure's symmetry forbids. Where it makes a site's atoms differ, the largest is given. Vzz runs from −9.63 to −8.60 at O. An NQR line leaves out the hyperfine field of that order, which would split it.", "The remaining notes are on the crystal's structure and ground state.", "In its magnetic order, a distortion strains the crystal by up to 1.1% and shifts atoms by up to 0.03 Å, which is averaged out in the structure that is given."]}, "run_times": {"this_property": ["r²SCAN single point with electric field gradients (36 atoms, 250 k-points, spin-polarised): 99 s on 16 vCPUs (Intel Xeon).", "r²SCAN single point with electric field gradients on a coarser k-mesh as a check (36 atoms, 128 k-points, spin-polarised): 87 s on 16 vCPUs (Intel Xeon).", "r²SCAN single point (36 atoms, 300 k-points, spin-polarised): 2.6 min on 16 vCPUs (AMD EPYC).", "Together these used 91 vCPU-minutes."]}}